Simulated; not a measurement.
{"title": "an adsorbed WF₄ taking F from the terrace, and leaving as WF₅, on W(110) with 1 F on the cell's terrace", "sort": "a metal adatom's uptake of a ligand, and its desorption", "process": "chemical etching, by neutral molecules or atoms in a vacuum, with no ions, light or solvent", "equation": "*WF₄ + *F → WF₅(g)", "notation": "A star marks an atom or group that is bound to the metal, and (g) one molecule in the gas. The adatom is written with every ligand that touches it, whether or not that also touches the terrace.", "surface": "W(110), with one W adatom as *WF₄, and 1 further F on the terrace in each cell (0.9 per nm²). A learned potential relaxed 240 arrangements, and DFT 3 of the lowest that have just those ligands on the adatom, a further F near it and a whole terrace. The lowest that kept those ligands and the terrace in DFT is used, and another form may be lower.", "series": [{"series": "A metal's adatom takes a ligand from the terrace and desorbs (the element that it takes: F; the atoms of that element that it already has: 4; its other ligands, which are O atoms: 0; the atoms of that element on the cell's terrace: 1)", "what_changes": "the metal and its face", "here": "W on W(110)"}, {"series": "A metal's adatom takes a ligand from the terrace and desorbs (the metal and its face: W on W(110); the atoms of that element that it already has: 4; its other ligands, which are O atoms: 0; the atoms of that element on the cell's terrace: 1)", "what_changes": "the element that it takes", "here": "F"}, {"series": "A metal's adatom takes a ligand from the terrace and desorbs (the metal and its face: W on W(110); the element that it takes: F; its other ligands, which are O atoms: 0; the atoms of that element on the cell's terrace: 1)", "what_changes": "the atoms of that element that it already has", "here": 4}, {"series": "A metal's adatom takes a ligand from the terrace and desorbs (the metal and its face: W on W(110); the element that it takes: F; the atoms of that element that it already has: 4; its other ligands, which are O atoms: 0)", "what_changes": "the atoms of that element on the cell's terrace", "here": 1}], "method": {"slab": "The slab was cut from the bulk crystal, with 4 atomic layers. The lowest 2 are held at the bulk's places. For this record DFT relaxed all but the 32 held atoms of the slab's 70 (W₆₅F₅), in a periodic cell of 10.95 by 10.95 Å at 109° (1.13 nm²) that is 22.5 Å high.", "dft": "Plane-wave PAW DFT, with a cutoff of 570 eV (around which the plane waves fade out), a 3×3 mesh of k-points centred on Γ, Gaussian smearing of 0.2 eV and a dipole correction. Each gas is one molecule in a box, at the same cutoff. Structures were converged on r²SCAN+rVV10's own forces, to 0.03 eV/Å unless a doubt says otherwise, by our optimiser, in which a learned potential only chooses the next point. Each energy is then a single point with a search for lower electronic states, magnetic ones included. The values in rev-vdW-DF2 and RPBE are such single points on r²SCAN+rVV10's structures, and not those methods' own minima or saddles. RPBE has no dispersion term, so can put a state that dispersion binds, as it does a large adsorbed molecule, far too high.", "search": "Paths were searched with the potential PET-MAD (PET-MAD-S 1.6, learned from r²SCAN without spin), with D3(BJ) added. From 2 choices of reacting atoms it relaxed 96 poses with the bonds half made, tried to climb from 3 of them to saddles, and drove the bonds from 10 other starts, and found 9 paths, repeats included. The choices were of these sorts: with F pulled along the terrace; with F pulled off the terrace. 5 of the lowest paths were then tried in DFT. The record gives the lowest, preferring those without side reactions. Each saddle has a negative curvature in DFT, and was followed down on both sides. A lower path, or another reaction altogether, may exist. Beside those counts, a second search from 22 new starts, with another learned potential, offered DFT two further paths. A further search with the first potential set a terrace's F down all around the group, and pulled it in from 8 places where it came to rest. That gave no path, or none that looked clearly better, for DFT to follow. The path leaves out a move of over 1 Å on the terrace. So a learned potential tried 370 hops, turns and uptakes, in search of a whole route, with any minima that the terrace's symmetry or an exchange of like atoms relates taken as one. DFT sized 2 routes, by a few steps of relaxation at new minima, and across the proposed modes of new saddles.", "zero_point_terms": "They are harmonic, from the vibrations of 9 atoms at and around the reacting bonds, with all the others held.", "warnings": "The optimiser's points go through the program's interface for dynamics, which can warn of a trajectory's energy whenever the search jumps to an unrelated structure. A real change of electronic state at a given structure shows against its single point, and is then listed as a doubt."}, "known_errors": ["This sort of step hasn't been checked against measurements. In a related check of 14 measured bonds of H, O, Cl and I atoms to metals, r²SCAN+rVV10 overbound by a mean 12% (28% in the four with a halogen), where RPBE erred by 5%.", "In 25 such steps whose site and path were searched again, from other seeds and harder, the barrier moved by a mean 0.09 eV (16%). It fell by 0.1 to 0.2 eV in four, and rose by 0.1 to 0.5 eV in six. ", "Energies are electronic ones, extrapolated to no smearing, with no zero-point, thermal or entropy terms and no spin–orbit coupling. They hold for this slab and coverage, and the slab's size wasn't varied for this case.", "The adatom stands for one that a step edge, an ion or earlier etching has supplied, and the cost of making it isn't included. Real metals often etch through a thicker reacted layer, or as dimers and trimers, which weren't calculated."], "doubts": ["The leaving molecule has an open shell, for which semilocal DFT without spin–orbit coupling is less sure. That bears only on the energies to the gas."], "reacting_bonds": {"mechanism_searched": "The adatom binds one more F, which may also stay bound to the terrace. The path ends at the adsorbed WF₅, if that has a minimum, and the desorption is then given only as an energy.", "bonds_to_form": ["W65–F70"], "bonds_free_to_break_or_stay": ["W60–F70", "W59–F70"]}, "outcome": "Two saddles were found on the path. The step's largest rise is from the surface before the step to the products apart. The barrier counts from before a move of 1.1 Å to the path's start, whose own saddle wasn't located. At the path's end the new ligand is clear of the terrace.", "values": [{"quantity": "barrier", "definition": "The energy of saddle 2 less that of the surface before the step. It's the path's largest rise from a minimum to a later saddle. The path itself starts 0.08 eV above the latter, and no saddle between those two was converged. Each method takes its own largest such value, among the sound states that it calculated, so in RPBE it's from intermediate 1 to saddle 2.", "eV": {"r²SCAN+rVV10": 0.81, "rev-vdW-DF2": 0.78, "RPBE": 0.88}, "agreement": "The slab's 2 methods with dispersion span 0.03 eV, or 4% of r²SCAN+rVV10's value.", "zero_point_term_to_add_eV": {"r²SCAN+rVV10": 0.01}}, {"quantity": "reverse barrier", "definition": "The energy of saddle 2 less that of the path's end. It's the largest such rise on the way back from the path's end, from a minimum that has the new bond, and before any clearly lower one that lacks it.", "eV": {"r²SCAN+rVV10": 0.14, "rev-vdW-DF2": 0.14, "RPBE": 0.22}, "agreement": "The slab's 2 methods with dispersion span 0.00 eV, or 0% of r²SCAN+rVV10's value.", "zero_point_term_to_add_eV": {"r²SCAN+rVV10": -0.02}}, {"quantity": "largest rise", "definition": "Each method's own largest rise from one state to a later one, between the reactants and the products, among the states that it calculated. In r²SCAN+rVV10 it's from the surface before the step to the products apart.", "eV": {"r²SCAN+rVV10": 4.92, "rev-vdW-DF2": 4.4, "RPBE": 2.95}, "agreement": "The slab's 2 methods with dispersion span 0.52 eV, or 11% of r²SCAN+rVV10's value.", "zero_point_term_to_add_eV": {"r²SCAN+rVV10": -0.03}}, {"quantity": "reaction energy", "definition": "The energy of the products apart less that of the surface before the step. It's negative where the step releases energy. The surface after was relaxed from this path's end, and may not be in its lowest form.", "eV": {"r²SCAN+rVV10": 4.92, "rev-vdW-DF2": 4.4, "RPBE": 2.91}, "agreement": "The slab's 2 methods with dispersion agree on the sign, and span 0.52 eV, or 11% of r²SCAN+rVV10's value. RPBE, without dispersion, has the same sign as r²SCAN+rVV10.", "zero_point_term_to_add_eV": {"r²SCAN+rVV10": -0.03}}, {"quantity": "reaction energy before anything leaves", "definition": "The energy of the path's end less that of the surface before the step. The path's end may not be the adsorbed product's lowest form.", "eV": {"r²SCAN+rVV10": 0.68, "rev-vdW-DF2": 0.65, "RPBE": 0.63}, "agreement": "The slab's 2 methods with dispersion agree on the sign, and span 0.03 eV, or 4% of r²SCAN+rVV10's value. RPBE, without dispersion, has the same sign as r²SCAN+rVV10.", "zero_point_term_to_add_eV": {"r²SCAN+rVV10": 0.03}}, {"quantity": "desorption energy of what leaves", "definition": "The energy of the products apart less that of the path's end. It includes the surface's relaxation afterwards, and no barrier to it was searched for. The path's end may not be the adsorbed product's lowest form.", "eV": {"r²SCAN+rVV10": 4.24, "rev-vdW-DF2": 3.76, "RPBE": 2.28}, "agreement": "The slab's 2 methods with dispersion agree on the sign, and span 0.48 eV, or 11% of r²SCAN+rVV10's value. RPBE, without dispersion, has the same sign as r²SCAN+rVV10.", "zero_point_term_to_add_eV": {"r²SCAN+rVV10": -0.06}}, {"quantity": "reaction energy to the lowest adsorbed product found", "definition": "The energy of the lowest adsorbed product of a separate search, to which no path was calculated, less that of the surface before the step. In it the adatom is on 4 terrace atoms, and has F at 1.91 Å (clear of the terrace), F at 1.98 Å (on 1 terrace atom), F at 1.98 Å (on 1 terrace atom), F at 1.99 Å (on 1 terrace atom) and F at 2.00 Å (on 1 terrace atom).", "eV": {"r²SCAN+rVV10": 0.6, "rev-vdW-DF2": 0.57, "RPBE": 0.56}, "agreement": "The slab's 2 methods with dispersion agree on the sign, and span 0.03 eV, or 5% of r²SCAN+rVV10's value. RPBE, without dispersion, has the same sign as r²SCAN+rVV10."}, {"quantity": "desorption energy from the lowest adsorbed product found", "definition": "The energy of the products apart less that of this adsorbed product. No barrier to it was searched for.", "eV": {"r²SCAN+rVV10": 4.32, "rev-vdW-DF2": 3.84, "RPBE": 2.35}, "agreement": "The slab's 2 methods with dispersion agree on the sign, and span 0.48 eV, or 11% of r²SCAN+rVV10's value. RPBE, without dispersion, has the same sign as r²SCAN+rVV10."}], "rate_constants": {"about": "log₁₀ of rates in s⁻¹ over one saddle at one site, by harmonic transition-state theory. Each takes its method's energies, and r²SCAN+rVV10's quantum vibrations of the atoms that the zero-point terms cover, with those under 50 cm⁻¹ raised to that. The spread is that of the methods with dispersion. It isn't the whole error, since tunnelling, other paths, anharmonic motion and the other atoms' entropy are left out. None is given where a barrier is too low for the theory, or from a molecule that the method binds by under 3kT. They haven't been checked against measurements, and aren't rates of growth or etching.", "tables": [{"of": "From the surface before the step over saddle 2. The products lie above this saddle, so the whole step can be far slower. In RPBE another of the path's rises is larger, so there the step can be slower than this.", "rates": [{"celsius": 25, "log10_per_second": {"r²SCAN+rVV10": -1.9, "rev-vdW-DF2": -1.4, "RPBE": -2.5}, "spread_in_decades": 0.5}, {"celsius": 250, "log10_per_second": {"r²SCAN+rVV10": 4.0, "rev-vdW-DF2": 4.3, "RPBE": 3.7}, "spread_in_decades": 0.3}, {"celsius": 600, "log10_per_second": {"r²SCAN+rVV10": 7.2, "rev-vdW-DF2": 7.3, "RPBE": 7.0}, "spread_in_decades": 0.1}]}, {"of": "Backwards from the path's end over saddle 2.", "rates": [{"celsius": 25, "log10_per_second": {"r²SCAN+rVV10": 10.5, "rev-vdW-DF2": 10.5, "RPBE": 9.1}, "spread_in_decades": 0.0}, {"celsius": 250, "log10_per_second": {"r²SCAN+rVV10": 11.4, "rev-vdW-DF2": 11.4, "RPBE": 10.7}, "spread_in_decades": 0.0}, {"celsius": 600, "log10_per_second": {"r²SCAN+rVV10": 11.9, "rev-vdW-DF2": 11.9, "RPBE": 11.5}, "spread_in_decades": 0.0}]}]}, "states": {"about": "All of these are r²SCAN+rVV10's, unless a key names another method. An atom's number is its place in the cell, and a bonded neighbour is any atom within about 1.3 times the sum of the covalent radii, which at a saddle can be a mere contact. Energies count from the surface before the step, with any arriving gas far away. An imaginary wavenumber is from DFT's curvature along a direction that the optimiser's model gave, so its size is a lower limit. Atoms' moments are Hirshfeld's. Where a molecule has no bound empty level, its LUMO is a state of its box. A d band's centre is taken from 10 eV below the Fermi level to 5 eV above. The dipole is the whole cell's, and is positive where its positive end is on top.", "in_order": [{"state": "the surface before the step", "is": "a minimum", "energy_eV": 0.0, "lengths_Å": {"W65–F70": 4.58, "W60–F70": 2.14, "W59–F70": 2.12}, "bonded_neighbours_Å": {"W59": "F70 2.12, 10 W at 2.70 to 3.17", "W60": "F70 2.14, 10 W at 2.68 to 3.22", "W65": "F66 1.85, F68 1.97, F69 1.97, F67 1.99, W49 2.52, W64 2.89, W52 3.04, W61 3.04", "F70": "W59 2.12, W60 2.14"}, "bader_charges_e": {"W59": 0.25, "W60": 0.24, "W65": 1.67, "F70": -0.72}, "work_function_eV": 5.04, "d_band_centres_from_the_fermi_level_eV": {"W59": -0.22, "W60": -0.24, "W65": -0.5}, "dipole_e_Å": 0.03}, {"state": "the path's start", "is": "a minimum", "energy_eV": 0.08, "lengths_Å": {"W65–F70": 3.93, "W60–F70": 2.14, "W59–F70": 2.11}, "other_bonds_since_the_reactants": "W49–F66 formed, and W64–F67 parted"}, {"state": "saddle 1", "is": "a saddle", "energy_eV": 0.3, "lengths_Å": {"W65–F70": 3.7, "W60–F70": 1.94, "W59–F70": 2.75}, "angles_deg": {"W60–F70–W65": 90, "W59–F70–W65": 98}, "imaginary_wavenumber_per_cm": 135, "bonded_neighbours_Å": {"W59": "10 W at 2.67 to 3.18", "W60": "F70 1.94, 10 W at 2.73 to 3.21", "W65": "F67 1.85, F68 1.97, F69 1.97, F66 1.99, W64 2.52, W49 2.90, W52 3.02, W61 3.06", "F70": "W60 1.94"}, "bader_charges_e": {"W59": 0.05, "W60": 0.43, "W65": 1.68, "F70": -0.69}, "work_function_eV": 5.06, "dipole_e_Å": 0.01, "other_bonds_since_the_reactants": "W49–F66 formed, and W64–F67 parted"}, {"state": "intermediate 1", "is": "a minimum", "energy_eV": 0.11, "lengths_Å": {"W65–F70": 3.64, "W60–F70": 1.88, "W59–F70": 3.58}, "bonded_neighbours_Å": {"W59": "10 W at 2.65 to 3.15", "W60": "F70 1.88, 10 W at 2.73 to 3.27", "W65": "F67 1.85, F68 1.97, F69 1.97, F66 2.00, W64 2.51, W49 2.91, W52 3.04, W61 3.06", "F70": "W60 1.88"}, "bader_charges_e": {"W59": -0.02, "W60": 0.51, "W65": 1.69, "F70": -0.66}, "work_function_eV": 5.1, "dipole_e_Å": -0.01, "other_bonds_since_the_reactants": "W49–F66 formed, and W64–F67 parted"}, {"state": "saddle 2", "is": "a saddle", "energy_eV": 0.81, "lengths_Å": {"W65–F70": 1.99, "W60–F70": 2.67, "W59–F70": 3.81}, "angles_deg": {"W60–F70–W65": 109, "W59–F70–W65": 100}, "imaginary_wavenumber_per_cm": 110, "bonded_neighbours_Å": {"W59": "10 W at 2.64 to 3.14", "W60": "10 W at 2.73 to 3.20", "W65": "F67 1.86, F70 1.99, F68 2.02, F66 2.06, F69 2.14, W64 2.45, W61 3.11, W49 3.19, W52 3.26", "F70": "W65 1.99"}, "bader_charges_e": {"W59": -0.02, "W60": 0.1, "W65": 1.91, "F70": -0.7}, "work_function_eV": 5.27, "dipole_e_Å": -0.12, "other_bonds_since_the_reactants": "W49–F66 formed, and W49–W65 and W64–F67 parted"}, {"state": "the path's end", "is": "a minimum", "energy_eV": 0.68, "lengths_Å": {"W65–F70": 1.87, "W60–F70": 3.63, "W59–F70": 4.51}, "bonded_neighbours_Å": {"W59": "10 W at 2.65 to 3.14", "W60": "10 W at 2.67 to 3.18", "W65": "F70 1.87, F67 1.87, F66 2.05, F69 2.14, F68 2.14, W64 2.49, W49 3.20, W61 3.21, W52 3.21", "F70": "W65 1.87"}, "bader_charges_e": {"W59": -0.03, "W60": -0.01, "W65": 1.94, "F70": -0.63}, "work_function_eV": 5.38, "dipole_e_Å": -0.19, "other_bonds_since_the_reactants": "W49–F66 formed, and W49–W65 and W64–F67 parted"}, {"state": "the surface after the step", "is": "a minimum", "bonded_neighbours_Å": {"W59": "10 W at 2.68 to 3.16", "W60": "10 W at 2.68 to 3.16"}, "bader_charges_e": {"W59": -0.06, "W60": -0.06}, "work_function_eV": 4.99, "dipole_e_Å": 0.06}, {"state": "the leaving gas", "is": "a molecule of WF₅", "lengths_Å": {"W65–F70": 1.81}, "bonded_neighbours_Å": {"W65": "F70 1.81, F66 1.83, F67 1.83, F69 1.89, F68 1.89", "F70": "W65 1.81"}, "bader_charges_e": {"W65": 3.03, "F70": -0.58}, "moments_muB": {"molecule": 1.0, "W65": 0.77}, "homo_lumo_gap_eV": {"r²SCAN+rVV10": 0.88}}]}, "structures": {"about": "Positions in Å of the reacting groups and the atoms that hold them, with the vacuum along +z. The minima and saddles are r²SCAN+rVV10's. The slab is periodic in its plane, so two bonded atoms may be printed a cell apart.", "the path's start": "W49 3.70 5.23 12.67; W52 4.57 2.57 12.75; W59 0.03 -0.01 12.68; W60 -0.95 2.57 12.68; W61 0.90 5.17 12.76; W64 1.85 2.59 12.58; W65 2.55 3.60 14.78; F66 3.71 5.22 14.79; F67 1.66 2.37 15.84; F68 1.13 4.94 15.00; F69 4.29 2.70 15.00; F70 -0.55 1.22 14.30", "saddle 1": "W49 3.70 5.23 12.67; W52 4.57 2.57 12.75; W59 0.01 -0.02 12.64; W60 -0.94 2.56 12.77; W61 0.91 5.17 12.75; W64 1.84 2.58 12.59; W65 2.57 3.59 14.78; F66 3.71 5.23 14.79; F67 1.74 2.34 15.86; F68 1.14 4.92 15.00; F69 4.32 2.71 14.98; F70 -0.68 1.83 14.55", "saddle 2": "W49 3.67 5.19 12.72; W52 4.58 2.55 12.80; W59 0.00 -0.01 12.60; W60 -0.90 2.59 12.72; W61 0.87 5.20 12.71; W64 1.82 2.55 12.55; W65 2.16 3.35 14.84; F66 3.42 4.98 14.79; F67 2.30 1.85 15.93; F68 1.07 5.05 14.80; F69 4.22 2.75 14.82; F70 0.26 2.84 15.11", "the path's end": "W49 3.68 5.21 12.71; W52 4.59 2.56 12.77; W59 0.00 0.00 12.61; W60 -0.93 2.58 12.64; W61 0.88 5.18 12.77; W64 1.81 2.56 12.63; W65 2.35 3.33 14.94; F66 3.53 5.00 14.80; F67 2.65 1.71 15.82; F68 1.19 5.12 14.78; F69 4.43 2.83 14.78; F70 0.73 3.08 15.83"}, "run_times": ["search for an adatom's site with the learned potential PET-MAD and D3(BJ), 2 runs (70 atoms): 460 to 1,048 s each on 16 vCPUs (AMD EPYC).", "r²SCAN+rVV10 relaxation, with the learned potential PET-MAD choosing the steps, 6 runs (64 to 70 atoms): 171 to 649 s each on 16 vCPUs (AMD EPYC).", "r²SCAN+rVV10 single point, with a search for lower electronic states, 11 runs (64 to 70 atoms): 563 to 1,109 s each on 16 vCPUs (AMD EPYC, Intel Xeon).", "r²SCAN+rVV10 relaxations of a molecule in the DFT code, from several shapes and spins (6 atoms): 438 s on 8 vCPUs (AMD EPYC).", "search for the step's paths with the learned potential PET-MAD and D3(BJ) (70 atoms): 969 s on 16 vCPUs (Intel Xeon).", "starts for a second search with the learned potential PET-MAD and D3(BJ) (70 atoms): 438 s on 8 vCPUs (AMD EPYC).", "searches for saddles and their ends with a learned potential, and not DFT, 8 runs (70 atoms): 35 to 163 s each on one shared H100.", "single points on a second search's paths with the learned potential PET-MAD and D3(BJ) (70 atoms): 47 s on 4 vCPUs (AMD EPYC).", "r²SCAN+rVV10 search for saddles and their ends in the DFT code, with the learned potential PET-MAD choosing the steps (70 atoms): 8,865 s on 16 vCPUs (AMD EPYC).", "r²SCAN+rVV10 relaxation of a molecule in the DFT code, with the learned potential PET-MAD choosing the steps, 2 runs (6 atoms): 247 to 290 s each on 8 vCPUs (AMD EPYC, Intel Xeon).", "r²SCAN+rVV10 single point of a molecule in the DFT code, with a search for lower electronic states, 2 runs (6 atoms): 43 to 54 s each on 8 vCPUs (AMD EPYC).", "rev-vdW-DF2 single point of a molecule in the DFT code, with a search for lower electronic states (6 atoms): 44 s on 8 vCPUs (Intel Xeon).", "RPBE single point of a molecule in the DFT code, with a search for lower electronic states (6 atoms): 21 s on 8 vCPUs (Intel Xeon).", "rev-vdW-DF2 single point, with a search for lower electronic states, 3 runs (70 atoms): 315 to 826 s each on 16 vCPUs (AMD EPYC, Intel Xeon).", "RPBE single point, with a search for lower electronic states, 3 runs (70 atoms): 241 to 363 s each on 16 vCPUs (AMD EPYC, Intel Xeon).", "rev-vdW-DF2 single points on 4 structures in the DFT code, with a search for lower electronic states (70 atoms): 947 s on 16 vCPUs (AMD EPYC).", "RPBE single points on 4 structures in the DFT code, with a search for lower electronic states (70 atoms): 1,517 s on 16 vCPUs (Intel Xeon).", "r²SCAN+rVV10 force constants by finite differences in the DFT code, 6 runs (64 to 70 atoms): 408 to 2,313 s each on 16 vCPUs (AMD EPYC).", "r²SCAN+rVV10 force constants by finite differences in the DFT code (6 atoms): 400 s on 8 vCPUs (Intel Xeon).", "search for paths from an adatom's other sides with the learned potential PET-MAD and D3(BJ) (70 atoms): 842 s on 16 vCPUs (Intel Xeon).", "relaxations with a learned potential, and not DFT (70 atoms): 1 s on one shared H100.", "r²SCAN+rVV10 rough relaxation of a proposed saddle across its mode in the DFT code, with the learned potential PET-MAD choosing the steps, 3 runs (70 atoms): 138 to 186 s each on 16 vCPUs (AMD EPYC, AMD EPYC 9755).", "r²SCAN+rVV10 rough relaxation of a proposed minimum in the DFT code, with the learned potential PET-MAD choosing the steps (70 atoms): 114 s on 16 vCPUs (AMD EPYC)."]}